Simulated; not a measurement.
{"formula": "FeGa3", "space_group": "P4_2/mnm", "property": "Seebeck coefficient against doping and temperature", "of": {"carriers": "electrons"}, "method": {"name": "Boltzmann equation at a constant relaxation time, on r²SCAN's bands with spin–orbit coupling", "program": "The DFT code and BoltzTraP2 26.3.1", "known_error": "In our tests on 18 doped crystals with gaps under 1 eV in r²SCAN, it missed 76 measured coefficients by 24 μV/K in the median, and nine in ten by under 100."}, "notes": ["BoltzTraP2 interpolated the bands from 144 k-points that symmetry leaves distinct, and misses further points near the edges by about 2 meV.", "In an intermetallic compound of a transition metal, HSE06 can make the gap far too wide.", "The undoped values hang on the gap, and the coefficient above all on the assumption that electrons and holes have the same relaxation time. At 300 K they hold only for a perfect crystal, since a real one's defects can outnumber so few carriers. At 300 K the coefficient can be tens of μV/K off, since the sums count no state over 18 kT from the Fermi level.", "Each mass is that of one parabolic band with as many electrons and the same conductivity or Seebeck coefficient. Those are of the electrons alone, and count the undoped crystal's own among them.", "The values without an axis are for grains of all orientations side by side.", "While one sign of carrier conducts, the coefficient depends on how the relaxation time changes with energy, and not on its length. The second set of values has scattering in proportion to the density of states, which in doped crystals missed measurements by more, nearly always falling short, and sometimes had the wrong sign.", "Doping only moves the Fermi level in the static crystal's bands, which is crude at 10²¹ per cm³. Phonon drag and polarons are left out, and whether the crystal can be so doped or so heated isn't calculated.", "The remaining notes are on the crystal's structure and ground state.", "In an intermetallic compound, boride, carbide or silicide of a transition metal, the gap in r²SCAN can be too wide as well as too narrow."], "caution": "Some of these results are doubtful; see the notes after them.", "values": {"net_doping_per_cm3": [1e+18, 1e+19, 1e+20, 1e+21], "seebeck_coefficient_microvolt_per_K": {"300 K": [-576, -379, -195, -99], "600 K": [-208, -506, -340, -182], "900 K": [-58, -137, -368, -234]}, "seebeck_coefficient_with_scattering_by_density_of_states_microvolt_per_K": {"300 K": [-511, -313, -121, 15], "600 K": [-312, -412, -230, -69], "900 K": [-122, -178, -291, -154]}, "seebeck_coefficient_by_axis_microvolt_per_K": {"a": {"300 K": [-576, -379, -196, -102], "600 K": [-240, -505, -337, -177], "900 K": [-55, -135, -365, -230]}, "c": {"300 K": [-576, -379, -194, -95], "600 K": [-174, -506, -344, -189], "900 K": [-61, -139, -371, -237]}}, "conductivity_over_relaxation_time_1e18_per_ohm_m_s": {"300 K": [0.02, 0.2, 1.8, 10], "600 K": [0.033, 0.11, 1.1, 8.4], "900 K": [0.36, 0.37, 0.88, 7.2]}, "conductivity_over_relaxation_time_by_axis_1e18_per_ohm_m_s": {"a": {"300 K": [0.016, 0.16, 1.5, 8.4], "600 K": [0.025, 0.092, 0.86, 6.7], "900 K": [0.28, 0.29, 0.7, 5.7]}, "c": {"300 K": [0.028, 0.27, 2.5, 14], "600 K": [0.047, 0.16, 1.5, 12], "900 K": [0.52, 0.53, 1.3, 10]}}, "undoped_seebeck_coefficient_microvolt_per_K": {"300 K": -86, "600 K": 0, "900 K": -49}, "undoped_seebeck_coefficient_with_scattering_by_density_of_states_microvolt_per_K": {"300 K": -540, "600 K": -173, "900 K": -116}, "undoped_seebeck_coefficient_by_axis_microvolt_per_K": {"a": {"300 K": -265, "600 K": -35, "900 K": -46}, "c": {"300 K": 75, "600 K": 36, "900 K": -52}}, "undoped_conductivity_over_relaxation_time_1e18_per_ohm_m_s": {"300 K": 3.4e-05, "600 K": 0.031, "900 K": 0.36}, "undoped_conductivity_over_relaxation_time_by_axis_1e18_per_ohm_m_s": {"a": {"300 K": 2.4e-05, "600 K": 0.023, "900 K": 0.28}, "c": {"300 K": 5.4e-05, "600 K": 0.045, "900 K": 0.52}}, "undoped_carriers_of_each_sign_per_cm3": {"300 K": 930000000000000.0, "600 K": 1.4e+18, "900 K": 2.4e+19}, "fermi_level_above_the_conduction_band_bottom_eV": {"300 K": [-0.11, -0.05, 0.01, 0.11], "600 K": [-0.27, -0.19, -0.07, 0.07], "900 K": [-0.29, -0.27, -0.17, 0.01]}, "conductivity_mass_in_electron_masses": {"300 K": [1.4, 1.4, 1.6, 2.7], "600 K": [2.5, 2.5, 2.6, 3.4], "900 K": [3.5, 3.5, 3.5, 3.9]}, "seebeck_mass_in_electron_masses": {"300 K": [1.9, 1.9, 2.0, 3.5], "600 K": [3.1, 3.2, 3.3, 4.1], "900 K": [3.9, 3.9, 4.0, 4.3]}, "highest_power_factor_over_relaxation_time_1e10_W_per_m_K2_s": {"300 K": 10, "600 K": 28, "900 K": 40}, "doping_at_that_power_factor_per_cm3": {"300 K": 1e+21, "600 K": 1e+21, "900 K": 1e+21}, "seebeck_coefficient_at_that_power_factor_microvolt_per_K": {"300 K": -99, "600 K": -182, "900 K": -234}, "with_a_coefficient_of_at_least_100_microvolt_per_K": {"highest_power_factor_over_relaxation_time_1e10_W_per_m_K2_s": {"300 K": 9.8}, "doping_at_that_power_factor_per_cm3": {"300 K": 9e+20}, "seebeck_coefficient_at_that_power_factor_microvolt_per_K": {"300 K": -100}}, "gap_of_these_bands_eV": 0.61}, "structure": {"cell": {"a": 6.185, "c": 6.495}, "sites": [["Fe", "4f", 0.157, 0.157, 0], ["Ga", "4c", 0, 0.5, 0], ["Ga", "8j", 0.3447, 0.3447, 0.2637]], "relaxed_in": "r²SCAN", "starting_structure": "a measured one from the Crystallography Open Database"}, "ground_state": {"method": "r²SCAN", "program": "dft", "energy_above_hull_meV_per_atom": 0, "magnetic_order": "none"}, "notes_on_the_results": {"notes": ["The undoped crystal's own electrons and holes change the coefficient by 10 μV/K or more up to 10¹⁹ per cm³ at 600 K and up to 10²⁰ at 900 K, and the second set's often at heavier doping and lower temperature too. Those values hang on the gap, and on giving electrons and holes the same relaxation time. HSE06 gives these bands a gap of 0.94 eV.", "The bands have a gap of 0.61 eV, against a gap of 0.61 eV without spin–orbit coupling.", "Within 0.3 eV of their bottom, the conduction bands have minima at a point near k = (0, 0, 0.4) (2 valleys), at a point near k = (0.5, 0, 0.3) (4 valleys, 0.23 eV higher) and at Γ (one valley, 0.29 eV higher). Here k is in the reciprocal axes of the conventional cell. Valleys with a barrier of under 15 meV between them count as one.", "The highest power factor is sought among the dopings of 10¹⁷ to 10²¹ per cm³ that give the coefficient the carriers' own sign, and leave the Fermi level within 0.5 eV of the gap. At 300, 600 and 900 K it is still rising at one of those limits. At 300 K its coefficient is under 100 μV/K in size, so the carriers' own conduction of heat would leave a poor thermoelectric."]}, "run_times": {"this_property": ["r²SCAN+SOC single point with band energies, 4 runs (16 atoms, 5×5×5 k-mesh): from 20 s (bands at 8 k-points) to 76 s (bands at 110 k-points) on 16 vCPUs (AMD EPYC), summing to 2.6 min.", "BoltzTraP2, band interpolation and Boltzmann transport (16 atoms, 18 bands, 144 irreducible k-points): 13 s on 4 vCPUs (Intel Xeon).", "BoltzTraP2, band interpolation and search for valleys (16 atoms, 18 bands, 144 irreducible k-points): 9 s on 4 vCPUs (Intel Xeon).", "Together these used 44 vCPU-minutes."]}}